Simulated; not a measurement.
{"formula": "Zn4MnSe5", "space_group": "R3m", "property": "Bader charges", "method": {"name": "r²SCAN, with Bader's analysis of the density", "program": "our DFT code", "known_error": "In our tests on over 100 crystals, our DFT code's and VASP's mean charges of an element differed by 0.01 e in the median, and by about 0.3 e at most, in perchlorates, where our DFT code's match a calculation with all the electrons."}, "notes": ["Sites are numbered by element in the order of the structure's list, and are given only where an element's atoms differ by 0.05 e or more.", "A Bader charge is not an oxidation state: in a salt it's usually smaller, and in an alloy it also counts how the atoms share the space.", "Our own script averages the atoms' charges, and gives any maximum of the density on a bond between two like atoms of a non-metal or metalloid to those atoms.", "The remaining notes are on the crystal's structure and ground state.", "r²SCAN can choose the wrong magnetic order, or give one to a crystal that really has none."], "caution": "The crystal's structure or ground state is in some doubt; see the notes after the results.", "values": {"mean_charges_e": {"Zn": 0.83, "Mn": 1.12, "Se": -0.89}, "charges_of_unlike_sites_e": {"Se1": -0.83, "Se2": -0.83, "Se3": -0.92, "Se4": -0.83, "Se5": -1.05}, "mean_basin_volumes_Å3": {"Zn": 14.7, "Mn": 15.1, "Se": 31.5}}, "structure": {"cell": {"a": 4.022, "c": 49.624}, "sites": [["Zn", "3a", 0, 0, 0], ["Zn", "3a", 0, 0, 0.1972], ["Zn", "3a", 0, 0, 0.399], ["Zn", "3a", 0, 0, 0.7981], ["Mn", "3a", 0, 0, 0.5983], ["Se", "3a", 0, 0, 0.1477], ["Se", "3a", 0, 0, 0.3496], ["Se", "3a", 0, 0, 0.5471], ["Se", "3a", 0, 0, 0.7487], ["Se", "3a", 0, 0, 0.9505]], "relaxed_in": "r²SCAN", "starting_structure": "a calculated one from the Alexandria database"}, "ground_state": {"method": "r²SCAN", "program": "our DFT code", "energy_above_hull_meV_per_atom": 6, "magnetic_order": "antiferromagnetic"}, "notes_on_the_results": {"notes": ["The remaining notes are on the crystal's structure and ground state.", "A non-collinear magnetic order, of which none was calculated, is likely to be lower.", "In its magnetic order, a distortion shifts atoms by up to 0.02 Å, which is averaged out in the structure that is given.", "Without a U, the gap in r²SCAN of a compound with moments on an open d shell can be several times too narrow."]}, "run_times": {"this_property": ["Our DFT code, r²SCAN single point with Bader charges (40 atoms, 128 k-points, spin-polarised): 6.9 min on 16 vCPUs (AMD EPYC)."]}}